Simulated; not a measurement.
{"material": "amorphous SiO₂/largely crystalline HfO₂ with an oxide layer of 75% Yb and 25% Be", "family": "dipole layers between amorphous silica and largely crystalline hafnia", "design": {"dopant": "Be", "codopant": "Yb", "share": 75}, "added_cations_1e14_per_cm2": {"Be": 1.81, "Yb": 5.44}, "method": "Learned potentials made this structure. NEP89 quenched the two films, and PET-MAD relaxed them, and then, with every mass set to 25 u, melted the middle of the stack at 5000 K, held it at 3200 K for 4.5 ps, cooled it to 1400 K in 9 ps and then to 100 K, and relaxed it. r²SCAN in VASP at 420 eV (PAW, Γ point, dipole correction) then relaxed it for up to 12 steps, towards 0.12 eV/Å. Atoms tagged 0 stayed where the potentials put them, and those tagged 2 moved as one body. A threshold shift is the vacuum step of a blank, which is the same stack with a layer of HfO₂, less this stack's. The learned potential is poor for open 4f shells, so it melted Lu in place of Yb, and only the DFT relaxation tells the two apart. There Yb is trivalent, with its 4f electrons held in the core, so their levels are left out of the gap. Our DFT code has no PAW file of Eu, Gd or Yb with 4f in the core, so VASP calculated these cells. The undoped ones are our DFT code's.", "check_against_measurements": "This method missed its check: for six elements, differences between mean shifts were 0.32 V off, where 0.25 was allowed and predicting no change gives 0.44. That supports a large change's direction, and not its size. The other quantities are unchecked. No measured shift was compared for Be. No measured shift was compared for Yb.", "limits": "There is no silicon channel, gate metal or fixed charge, and the layer was put at the interface by hand. The potentials have no explicit long-range electrostatics. PET-MAD's energies favour large dipoles more than r²SCAN's do, so it probably exaggerates differences between layers. The slab's free faces can set its gap. The melt's height is fixed by an assumed volume for each oxide, which the added thickness mostly repeats.", "note": "This is one small glass. Its step scatters from glass to glass by 0.6 to 1.2 V, depending on the layer, so only the mean of many is a prediction. A state's shares are of its weight inside VASP's PAW spheres, and another division would give other shares.", "zero_of_the_shifts": "The blank only adds HfO₂ to HfO₂, which should shift nothing, yet its vacuum step lies 0.26 ± 0.05 V from that of the stack with no layer, for an unknown cause. So the zero of these shifts is unsure by about that much, and those from the blank were mostly more negative than the measured ones.", "threshold_shift_of_all_cells_V": {"mean": -0.31, "standard_error": 0.082, "cells": 125, "mean_from_the_stack_with_no_layer": -0.051}, "r2SCAN": {"vacuum_step_hafnia_less_silica_eV": -2.391, "slab_gap_eV": 3.83, "highest_filled_state_shares": {"O": 0.94, "Si": 0.0, "Hf": 0.0, "Yb": 0.06, "Be": 0.0}, "lowest_empty_state_shares": {"O": 0.14, "Si": 0.0, "Hf": 0.85, "Yb": 0.0, "Be": 0.0}, "threshold_shift_V": 0.747, "largest_force_left_eV_per_angstrom": 0.106, "dopants": {"Be": {"effective_coordination_number": 2.91, "oxygen_bond_angstrom": 1.552, "share_of_its_oxygens_on_Si": 0.5, "share_of_its_oxygens_on_Hf": 0.5}, "Yb": {"effective_coordination_number": 5.24, "oxygen_bond_angstrom": 2.179, "share_of_its_oxygens_on_Si": 0.5, "share_of_its_oxygens_on_Hf": 0.65}}, "Si_O_Si_bridges": 38, "oxygens_on_one_Si": 20, "O_O_bonds": 0}, "structure_from_the_learned_potentials": {"cell_angstrom": [10.5, 10.5, 28.0], "elements": "O Si Si O O Si Si O O Si O O Si O O O O O Si O O O O O O O O O Si O O Si O O O Si Si O O O Si O O O Si O O Si O O Si Si Si O Si O O O O Si O O Si Si Si O Si Si O O O O O O Hf O Hf Hf O O O O Hf Hf O Hf O O O O O O Hf Hf O O Hf Hf O O Hf O O Hf Hf O O O O Hf Hf O O Hf O O Hf O O O O O Hf O O Hf O Hf O Hf O O O O Hf O O O Hf O O O O Hf Yb Yb Yb O O O Yb Be Be O O O Yb O O O O Yb O", "tags": "0111010000010110100011110101010100000000111101111010001110010101110110011122112221212211122212112211221222211112112111221212121112222212112211211111111111111111111", "positions_angstrom": [[0.079, 10.281, 7.366], [8.405, 2.093, 14.631], [7.244, 5.723, 10.457], [0.89, 3.412, 9.485], [1.404, 2.57, 7.162], [7.238, 3.107, 8.806], [5.028, 10.358, 6.73], [2.867, 2.865, 5.052], [10.083, 4.404, 7.386], [9.795, 4.608, 5.774], [2.537, 8.238, 8.134], [8.762, 3.037, 9.412], [1.362, 2.436, 5.541], [1.559, 4.35, 18.202], [4.988, 0.399, 11.063], [9.0, 10.304, 5.207], [8.516, 6.681, 10.004], [5.268, 10.115, 8.309], [1.043, 3.939, 7.962], [8.203, 4.44, 5.423], [8.54, 9.295, 9.07], [5.965, 6.62, 10.736], [10.45, 2.451, 11.614], [0.237, 8.456, 9.879], [4.459, 1.349, 6.427], [1.2, 6.745, 12.524], [0.972, 0.906, 5.15], [3.893, 6.739, 13.676], [0.024, 10.211, 5.729], [1.646, 9.536, 16.787], [4.045, 9.175, 6.197], [4.079, 0.576, 12.419], [6.815, 3.069, 7.206], [0.403, 8.743, 5.207], [2.076, 5.134, 7.567], [9.358, 0.05, 8.418], [3.682, 5.298, 7.789], [0.218, 3.483, 5.014], [10.279, 6.094, 5.324], [7.656, 1.917, 5.087], [6.59, 3.902, 12.756], [8.886, 8.578, 11.726], [7.572, 4.854, 11.875], [3.466, 9.55, 12.625], [0.621, 7.326, 5.947], [4.024, 5.241, 9.38], [9.68, 1.398, 13.992], [5.097, 0.866, 9.471], [6.426, 1.852, 9.444], [2.228, 7.192, 5.737], [3.827, 8.366, 13.638], [4.264, 2.882, 5.898], [7.805, 0.562, 5.952], [8.265, 0.832, 7.497], [10.136, 2.46, 10.047], [3.82, 1.801, 9.252], [6.844, 4.597, 9.334], [6.435, 10.212, 5.948], [4.238, 3.925, 7.155], [2.076, 6.275, 11.219], [4.31, 6.599, 7.036], [1.347, 6.28, 9.756], [3.308, 7.849, 6.746], [1.386, 9.728, 15.12], [1.15, 7.623, 8.827], [10.092, 0.918, 9.56], [7.058, 3.302, 5.635], [9.105, 8.233, 10.188], [2.431, 4.737, 11.735], [5.545, 3.432, 5.019], [0.199, 7.421, 7.532], [5.29, 3.431, 11.957], [9.638, 7.455, 19.342], [7.148, 7.715, 15.939], [4.222, 3.853, 21.46], [0.34, 3.856, 22.935], [5.517, 8.839, 18.884], [2.613, 7.44, 16.656], [5.637, 5.608, 20.978], [3.108, 5.603, 21.172], [2.782, 0.352, 22.983], [3.514, 3.632, 15.108], [6.886, 2.102, 22.561], [0.182, 5.627, 18.87], [8.359, 5.604, 21.173], [6.886, 9.102, 22.561], [9.534, 9.215, 17.333], [2.868, 2.224, 17.894], [0.06, 9.072, 14.608], [8.031, 7.352, 22.985], [5.591, 3.856, 22.933], [5.635, 2.106, 20.975], [0.902, 2.383, 18.84], [1.637, 9.101, 22.562], [9.162, 6.113, 14.308], [9.884, 3.839, 19.376], [1.636, 5.602, 22.563], [4.223, 7.354, 21.462], [1.485, 6.057, 15.683], [7.659, 0.98, 15.639], [1.636, 2.102, 22.561], [0.341, 0.356, 22.934], [9.571, 0.207, 19.389], [9.474, 3.853, 21.461], [9.473, 7.355, 21.461], [0.34, 7.358, 22.937], [0.386, 2.107, 20.977], [1.702, 0.28, 19.04], [6.798, 7.092, 18.818], [0.922, 2.028, 13.282], [3.171, 0.283, 17.607], [3.109, 9.102, 21.173], [9.455, 5.917, 17.226], [8.646, 0.711, 17.66], [8.032, 0.352, 22.983], [4.25, 8.946, 17.27], [5.172, 2.642, 15.043], [4.584, 3.92, 19.292], [2.781, 7.35, 22.985], [3.108, 2.105, 21.172], [5.504, 3.379, 16.905], [8.358, 9.104, 21.173], [0.429, 9.175, 18.819], [2.782, 3.852, 22.986], [7.024, 9.615, 17.789], [9.472, 0.354, 21.46], [4.573, 0.3, 19.197], [5.467, 2.218, 18.622], [7.347, 1.883, 18.52], [4.222, 0.354, 21.46], [5.59, 0.357, 22.933], [0.387, 5.608, 20.978], [8.358, 2.104, 21.171], [5.59, 7.356, 22.936], [8.283, 7.63, 17.541], [0.387, 9.106, 20.977], [4.185, 6.227, 16.539], [8.758, 3.412, 15.493], [6.887, 5.602, 22.562], [5.637, 9.106, 20.978], [4.898, 0.977, 13.806], [4.45, 7.19, 19.409], [8.032, 3.852, 22.985], [10.032, 4.93, 15.452], [2.461, 5.136, 13.877], [5.694, 6.499, 14.992], [3.536, 4.269, 17.332], [2.857, 1.691, 12.228], [6.023, 4.55, 14.184], [4.841, 0.998, 16.53], [3.669, 3.33, 10.652], [4.533, 6.471, 10.343], [5.689, 6.214, 19.517], [3.392, 7.167, 11.056], [10.303, 1.794, 17.37], [1.539, 7.344, 18.342], [6.11, 9.895, 15.73], [5.29, 8.599, 14.303], [0.792, 3.779, 14.206], [1.782, 0.696, 14.674], [7.243, 2.546, 13.528], [9.964, 7.69, 13.211], [2.654, 8.617, 14.832]]}, "structure_after_r2SCAN": {"cell_angstrom": [10.5, 10.5, 28.0], "elements": "O Si Si O O Si Si O O Si O O Si O O O O O Si O O O O O O O O O Si O O Si O O O Si Si O O O Si O O O Si O O Si O O Si Si Si O Si O O O O Si O O Si Si Si O Si Si O O O O O O Hf O Hf Hf O O O O Hf Hf O Hf O O O O O O Hf Hf O O Hf Hf O O Hf O O Hf Hf O O O O Hf Hf O O Hf O O Hf O O O O O Hf O O Hf O Hf O Hf O O O O Hf O O O Hf O O O O Hf Yb Yb Yb O O O Yb Be Be O O O Yb O O O O Yb O", "tags": "0111010000010110100011110101010100000000111101111010001110010101110110011122112221212211122212112211221222211112112111221212121112222212112211211111111111111111111", "positions_angstrom": [[0.079, 10.281, 7.366], [8.381, 2.266, 14.414], [7.24, 5.794, 10.3], [0.905, 3.407, 9.484], [1.404, 2.57, 7.162], [7.243, 3.118, 8.789], [5.028, 10.358, 6.73], [2.867, 2.865, 5.052], [10.083, 4.404, 7.386], [9.795, 4.608, 5.774], [2.537, 8.238, 8.134], [8.754, 3.057, 9.444], [1.362, 2.436, 5.541], [1.46, 4.587, 17.978], [5.013, 0.43, 11.041], [9.0, 10.304, 5.207], [8.543, 6.688, 9.846], [5.268, 10.115, 8.309], [1.043, 3.939, 7.962], [8.203, 4.44, 5.423], [8.504, 9.291, 8.977], [5.985, 6.734, 10.556], [10.512, 2.486, 11.608], [0.203, 8.49, 9.87], [4.459, 1.349, 6.427], [1.245, 6.874, 12.448], [0.972, 0.906, 5.15], [3.89, 6.806, 13.498], [0.024, 10.211, 5.729], [1.553, 9.594, 16.585], [4.045, 9.175, 6.197], [4.065, 0.649, 12.346], [6.815, 3.069, 7.206], [0.403, 8.743, 5.207], [2.076, 5.134, 7.567], [9.358, 0.05, 8.418], [3.682, 5.298, 7.789], [0.218, 3.483, 5.014], [10.279, 6.094, 5.324], [7.656, 1.917, 5.087], [6.577, 4.001, 12.57], [8.729, 8.611, 11.594], [7.558, 4.962, 11.723], [3.321, 9.678, 12.499], [0.621, 7.326, 5.947], [4.011, 5.273, 9.379], [9.73, 1.554, 13.957], [5.105, 0.88, 9.441], [6.425, 1.87, 9.425], [2.228, 7.192, 5.737], [3.753, 8.426, 13.412], [4.264, 2.882, 5.898], [7.805, 0.562, 5.952], [8.265, 0.832, 7.497], [10.138, 2.467, 10.048], [3.807, 1.792, 9.239], [6.839, 4.634, 9.227], [6.435, 10.212, 5.948], [4.238, 3.925, 7.155], [2.101, 6.354, 11.147], [4.31, 6.599, 7.036], [1.33, 6.32, 9.724], [3.308, 7.849, 6.746], [1.402, 9.843, 14.93], [1.137, 7.668, 8.812], [10.069, 0.919, 9.579], [7.058, 3.302, 5.635], [9.052, 8.24, 10.082], [2.428, 4.827, 11.685], [5.545, 3.432, 5.019], [0.199, 7.421, 7.532], [5.241, 3.516, 11.842], [9.523, 7.735, 19.016], [7.109, 7.956, 15.63], [4.106, 4.136, 21.105], [0.224, 4.138, 22.579], [5.404, 9.147, 18.541], [2.623, 7.625, 16.535], [5.522, 5.891, 20.622], [2.992, 5.886, 20.817], [2.666, 0.634, 22.627], [3.474, 3.758, 14.86], [6.77, 2.385, 22.205], [0.088, 5.897, 18.554], [8.244, 5.886, 20.817], [6.771, 9.384, 22.205], [9.448, 9.476, 17.017], [2.658, 2.47, 17.477], [0.081, 9.367, 14.252], [7.916, 7.634, 22.629], [5.475, 4.139, 22.577], [5.519, 2.388, 20.62], [0.765, 2.633, 18.506], [1.521, 9.383, 22.207], [9.173, 6.269, 14.081], [9.753, 4.116, 19.044], [1.521, 5.884, 22.208], [4.108, 7.636, 21.106], [1.479, 6.198, 15.614], [7.566, 1.195, 15.396], [1.521, 2.385, 22.205], [0.225, 0.638, 22.578], [9.499, 0.481, 19.059], [9.358, 4.136, 21.105], [9.357, 7.637, 21.105], [0.224, 7.64, 22.581], [0.27, 2.389, 20.622], [1.602, 0.534, 18.68], [6.681, 7.39, 18.5], [0.967, 2.163, 13.28], [3.019, 0.57, 17.208], [2.993, 9.385, 20.817], [9.338, 6.18, 16.945], [8.535, 0.94, 17.352], [7.916, 0.634, 22.628], [4.18, 9.228, 16.907], [5.153, 2.834, 14.842], [4.41, 4.121, 18.973], [2.666, 7.632, 22.63], [2.992, 2.387, 20.816], [5.434, 3.651, 16.644], [8.243, 9.386, 20.817], [0.344, 9.422, 18.493], [2.667, 4.135, 22.631], [6.94, 9.857, 17.481], [9.356, 0.636, 21.104], [4.415, 0.564, 18.865], [5.377, 2.439, 18.308], [7.242, 2.084, 18.232], [4.106, 0.636, 21.104], [5.474, 0.64, 22.578], [0.272, 5.89, 20.623], [8.243, 2.387, 20.815], [5.474, 7.639, 22.58], [8.181, 7.912, 17.256], [0.271, 9.389, 20.621], [4.186, 6.421, 16.32], [8.643, 3.633, 15.239], [6.771, 5.884, 22.207], [5.521, 9.389, 20.622], [4.911, 1.012, 13.738], [4.322, 7.492, 19.049], [7.917, 4.134, 22.63], [9.955, 5.096, 15.279], [2.397, 5.305, 13.785], [5.691, 6.645, 14.764], [3.41, 4.475, 17.04], [2.866, 1.793, 12.198], [6.043, 4.656, 14.006], [4.82, 1.281, 16.361], [3.576, 3.354, 10.581], [4.542, 6.546, 10.256], [5.578, 6.529, 19.173], [3.407, 7.27, 10.963], [10.16, 2.069, 17.042], [1.459, 7.565, 18.167], [5.974, 10.119, 15.399], [5.22, 8.717, 14.04], [0.757, 3.922, 14.132], [1.914, 0.853, 14.748], [7.281, 2.644, 13.244], [9.97, 7.845, 13.005], [2.603, 8.671, 14.65]]}, "run_times": ["melt and quench of 2 cells with the learned potential PET-MAD, 64 runs (163 atoms): 3,358 to 9,322 s each on 4 vCPUs (AMD EPYC).", "r²SCAN relaxation in VASP, 128 runs (163 atoms): 1,114 to 22,033 s each on 16 vCPUs (AMD EPYC, Intel Xeon).", "HSE06 single point in VASP, 4 runs (163 atoms): 1,211 to 2,397 s each on 16 vCPUs (AMD EPYC, Intel Xeon)."]}